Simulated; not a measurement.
{"formula": "Tl3OsBr7", "space_group": "P1", "property": "magnetic ground state among collinear orders", "method": {"name": "r²SCAN+rVV10", "program": "dft", "known_error": "On insulators without a U in our tests, it told rightly whether a magnet has a net moment or is an antiferromagnet in 124 of 135, missed measured ordered moments by 0.4 μB on average, and gave an order to 9 of 22 that really have none. Its competing phases and elements may have used any of our builds. Put on one zero, their energies agreed within 0.13 meV per atom in nine of ten, but about one magnetic run in fifty ended in another state."}, "notes": ["The moments are spins alone, and a site's is that within a sphere whose radius is about 0.4 of its atom's shortest bond. That holds only a third to three quarters of a 4d or 5d ion's spin.", "A label such as Br3 counts that element's sites, in the structure's order.", "The values with spin–orbit coupling rest on a further run, with no atom moved and the spins started along c. All the others leave it out.", "Without a U, the gap in r²SCAN+rVV10 of a compound with moments on an open d shell can be several times too narrow.", "The magnetic orders were compared without spin–orbit coupling, which is strong on Os, and can change which is lowest."], "caution": "Some of these results are doubtful; see the notes after them.", "values": {"magnetic_order": "antiferromagnetic", "kind_of_order_is_decided_in_this_method": true, "net_moment_μB_per_formula_unit": 0.0, "site_moments_μB": {"Os": [1.17, -1.17], "Br3": [0.1, -0.1], "Br5": [0.09, -0.09]}, "with_spin_orbit": {"sizes_of_spin_moments_μB": {"Os": 1.06}}, "without_it_on_the_same_k_points": {"sizes_of_spin_moments_μB": {"Os": 1.17}}}, "structure": {"cell": {"a": 6.148, "b": 7.1, "c": 8.258, "alpha": 78.29, "beta": 72.78, "gamma": 77.83}, "sites": [["Tl", "1a", 0, 0, 0], ["Tl", "1a", 0.0531, 0.8658, 0.5559], ["Tl", "1a", 0.5187, 0.4048, 0.772], ["Os", "1a", 0.0265, 0.4382, 0.2769], ["Br", "1a", 0.0902, 0.3587, 0.5739], ["Br", "1a", 0.3134, 0.1473, 0.1857], ["Br", "1a", 0.3301, 0.6374, 0.1778], ["Br", "1a", 0.5368, 0.9479, 0.7818], ["Br", "1a", 0.7227, 0.238, 0.3741], ["Br", "1a", 0.7379, 0.7286, 0.3702], ["Br", "1a", 0.9593, 0.5149, 0.9819]], "relaxed_in": "r²SCAN+rVV10", "starting_structure": "a calculated one from the Alexandria database"}, "ground_state": {"method": "r²SCAN+rVV10", "program": "dft", "energy_above_hull_meV_per_atom": 53}, "notes_on_the_results": {"notes": ["The crystal's relaxation began in space group Cm with 11 atoms in the primitive cell, and didn't keep that symmetry.", "Spins are parallel out to 6.15 Å, and opposed in all of the Os–Os pairs at 7.10 Å and in all at 8.26 Å. The spins form alternating (011) layers, 5.6 Å apart. With its spins parallel, the net moment is 2.00 μB per formula unit, which counts the spin outside the spheres too.", "This is the lowest state found from 17 collinear starts. With the two compared states relaxed and with the full k-points, this state lies 8.4 meV per Os below parallel spins.", "Parallel spins gain 484 meV per Os by a distortion that changes the crystal's symmetry, to which an opposed order led, and the comparison allows for that."]}}